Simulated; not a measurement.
{"formula": "Ba3Sc2HfO9", "space_group": "P-3m1", "property": "plasma frequency and Fermi velocity", "method": {"name": "r²SCAN", "program": "The DFT code and BoltzTraP2 26.3.1", "known_error": "In our tests on 28 metals, its plasma frequencies missed the measured ones by 13% in the median and were mostly too high, most of all in the magnets Fe and FeSn, at 1.7 and 2.6 times the measured."}, "notes": ["BoltzTraP2 interpolated the bands from 306 irreducible k-points. The sums over the Fermi surface are at 300 K, without spin–orbit coupling. The plasma frequency is Drude's, unscreened. All electrons are taken to have one mean free path λ, which isn't calculated. Correlations that make electrons heavier are left out.", "These are the figures of the magnetic order that is given, and can change much with that order.", "The remaining notes are on the crystal's structure and ground state.", "Without a U, r²SCAN can turn an insulating oxide or halide with moments into a metal.", "r²SCAN can give a metal moments that are too large, or that the real one lacks, and can choose the wrong order."], "structure": {"cell": {"a": 5.908, "c": 7.255}, "sites": [["Ba", "1a", 0, 0, 0], ["Ba", "2d", "1/3", "2/3", 0.33], ["Sc", "2d", "1/3", "2/3", 0.8291], ["Hf", "1b", 0, 0, 0.5], ["O", "3e", 0.5, 0, 0], ["O", "6i", 0.1654, 0.8346, 0.6656]], "relaxed_in": "r²SCAN", "starting_structure": "a calculated one from the Alexandria database"}, "values": {"plasma_frequency_eV": 1.76, "rms_fermi_velocity_1e5_m_per_s": 1.88, "resistivity_times_mean_free_path_1e-16_ohm_m2": 31.6, "lowest_plasma_frequency_eV": 1.38, "highest_plasma_frequency_eV": 1.92, "resistivity_times_mean_free_path_along_best_axis_1e-16_ohm_m2": 27.1, "resistivity_times_mean_free_path_along_worst_axis_1e-16_ohm_m2": 47.4, "spin_polarisation_of_current_percent": -100}, "ground_state": {"method": "r²SCAN", "program": "dft", "energy_above_hull_meV_per_atom": 65, "magnetic_order": "ferromagnetic"}, "notes_on_the_results": {"notes": ["The plasma frequency is 1.92 eV in the ab plane and 1.38 along c, with a root mean square of 1.76.", "The resistivity times λ is 27.1 × 10⁻¹⁶ Ω m² in the ab plane and 47.4 along c, with a harmonic mean of 31.6.", "The mean plasma frequency is 0.01 eV for the majority spin and 1.76 eV for the minority spin, which add in squares. In these sums the two spins have 0.00 and 0.49 states per eV and atom. With one relaxation time, the current's spin polarisation is 100%, in favour of the minority spin.", "The remaining notes are on the crystal's structure and ground state.", "The ground state's Fermi level lies about 0.4 eV below a gap of about 4.3 eV, with 2 holes between them for every 15 atoms."]}, "run_times": {"this_property": ["r²SCAN single point with band energies, 5 runs (15 atoms, 486 k-points, spin-polarised): from 25 s (bands at 55 k-points) to 62 s (bands at 320 k-points) on 16 vCPUs (AMD EPYC), summing to 3.4 min.", "BoltzTraP2, band interpolation and Boltzmann transport, 3 runs (15 atoms): from 4 s (15 bands, 55 irreducible k-points) to 5 s (14 bands, 101 irreducible k-points) on 4 vCPUs (AMD EPYC), summing to 13 s.", "Together these used 54 vCPU-minutes."]}}